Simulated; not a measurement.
{"formula": "Ni2Si", "space_group": "Pnma", "property": "surface energy and work function", "of": {"face": "(0 0 1)", "termination": "Ni, with Si at 0.38 Å beneath it as cut"}, "method": {"name": "r²SCAN on a slab", "program": "dft", "known_error": "In our r²SCAN tests, work functions were 0.2 eV too low on average and up to 0.7 (37 faces of 16 crystals), and five elements' mean surface energies within 21% of measurement; compounds' are untested."}, "notes": ["The slab has no spin, so any moment that Ni would take up at the face is left out.", "The surface stress is rough: in our test on one face of a metal, it went from 0.8 to 1.9 N/m with the mesh and the thickness.", "The cut breaks 32.9 Ni–Ni (2.56 to 2.64 Å) and 32.9 Ni–Si (2.29 to 2.39 Å) bonds per nm², for the two new faces together.", "The slab is bare and stoichiometric. A learned potential (PET-OMat) chose its cut and starting positions, from which r²SCAN relaxed it. A reconstruction may have been missed, and no other thickness was tried."], "values": {"surface_energy_J_per_m2": 2.23, "work_function_eV": 4.51, "tensile_surface_stress_averaged_over_directions_N_per_m": 4.3, "outer_atoms_move_out_from_slab_middle_A": {"Ni": -0.15}}, "measured": ["Measured on Ni2Si (Pnma): work function 4.9 eV.", "Measured on Ni2Si (Pnma): work function 4.94 eV."], "structure": {"cell": {"a": 4.935, "b": 3.698, "c": 7.006}, "sites": [["Ni", "4c", 0.042, 0.25, 0.2058], ["Ni", "4c", 0.1707, 0.25, 0.56], ["Si", "4c", 0.2102, 0.25, 0.8857]], "relaxed_in": "r²SCAN", "starting_structure": "a measured one from the Crystallography Open Database", "slab": {"atoms": 24, "thickness_A": 14.0, "surface_cell": {"a": 3.7, "b": 4.94, "gamma": 90.0}}}, "ground_state": {"method": "r²SCAN", "program": "dft", "energy_above_hull_meV_per_atom": 0, "magnetic_order": "none"}, "notes_on_the_results": {"notes": ["Another cut of this face gives 2.23 J/m²."]}, "run_times": {"this_property": ["The learned potential PET-OMat, first guess at the structure, which DFT may not use (12 atoms): 10 s on 4 vCPUs (AMD EPYC).", "The learned potential PET-OMat, screening and relaxations of candidate slabs, 3 runs (at most 112 atoms): from 22 s (1 face) to 2.5 min (14 faces) on 16 vCPUs (AMD EPYC), summing to 3.4 min.", "r²SCAN relaxation in a fixed cell, 4 runs (cell with vacuum): from 1.7 min (24 atoms, 80 k-points, 4 steps) to 11 min (60 atoms, 30 k-points, 4 steps) on 16 vCPUs, summing to 18 min.", "r²SCAN single point, 7 runs: from 37 s (12 atoms, 1,680 k-points) to 5.5 min (60 atoms, 56 k-points, cell with vacuum) on 16 vCPUs, summing to 12 min.", "Together these used 8.9 vCPU-hours.", "These runs were for 4 cuts of its faces together."]}}